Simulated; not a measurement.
{"formula": "Sr3Ru2O7", "space_group": "I4/mmm", "property": "surface energy and work function", "of": {"face": "(0 0 1)", "termination": "O, with Sr at 0.24 Å beneath it as cut"}, "method": {"name": "r²SCAN on a slab", "program": "dft", "known_error": "In our r²SCAN tests on four faces of Fe and Ni, work functions were 0.25 to 1.0 eV too low, and Fe's mean surface energy matched measurement; other magnets' are untested."}, "notes": ["The slab was started in the crystal's magnetic order, and no other was tried at the face.", "The surface stress is rough: in our test on one face of a metal, it went from 0.8 to 1.9 N/m with the mesh and the thickness.", "The moments are sizes, for each element's outermost atoms, however deep those lie. Each is within a sphere whose radius is about 0.4 of its atom's shortest bond, so a change in that bond at the face changes the value by that alone.", "The cut breaks 12.9 Sr–O (2.44 Å) bonds per nm², for the two new faces together.", "The slab is bare and stoichiometric. A learned potential (PET-OMat) chose its cut and starting positions, from which r²SCAN relaxed it. A reconstruction may have been missed, and no other thickness was tried.", "The remaining notes are on the crystal's structure and ground state.", "A real form can lie above another if it is made at high pressure or temperature. DFT can also misrank two forms, as r²SCAN puts rutile above anatase, and hcp Co above bcc.", "Without a U, r²SCAN can turn an insulating oxide or halide with moments into a metal.", "r²SCAN can give a metal moments that are too large, or that the real one lacks, and can choose the wrong order."], "caution": "The crystal's structure or ground state is in some doubt; see the notes after the results.", "values": {"surface_energy_J_per_m2": 0.74, "work_function_eV": 2.17, "tensile_surface_stress_averaged_over_directions_N_per_m": 1.2, "outer_atoms_move_out_from_slab_middle_A": {"O": 0.0}, "moment_within_spheres_of_topmost_atoms_μB": {"Ru": 1.16}, "their_moment_within_spheres_in_the_crystal_μB": {"Ru": 1.14}}, "structure": {"cell": {"a": 3.942, "c": 20.277}, "sites": [["Sr", "2a", 0, 0, 0], ["Sr", "4e", 0, 0, 0.1837], ["Ru", "4e", 0, 0, 0.4024], ["O", "2b", 0, 0, 0.5], ["O", "4e", 0, 0, 0.3043], ["O", "8g", 0, 0.5, 0.0964]], "relaxed_in": "r²SCAN", "starting_structure": "a calculated one from the Materials Project", "slab": {"atoms": 24, "thickness_A": 20.3, "surface_cell": {"a": 3.94, "b": 3.94, "gamma": 90.0}}}, "ground_state": {"method": "r²SCAN", "program": "dft", "energy_above_hull_meV_per_atom": 6, "magnetic_order": "ferromagnetic", "kind_of_order_is_decided_in_this_method": false}, "notes_on_the_results": {"notes": ["The remaining notes are on the crystal's structure and ground state.", "The crystal lies 6 meV per atom above another structure of this formula, one from the Materials Project in space group Ccce.", "The magnetic order is undecided, since the lowest states are too close to rank with confidence.", "The ground state leaves out spin–orbit coupling, which is strong on Ru, and can change or remove the moments, and with them the order and any gap."]}, "run_times": {"this_property": ["The learned potential PET-OMat, first guess at the structure, which DFT may not use (12 atoms): 6 s on 4 vCPUs (AMD EPYC).", "The learned potential PET-OMat, screening and relaxations of candidate slabs, 4 runs: from 92 s (at most 96 atoms, 1 face) to 5.1 min (at most 96 atoms, 13 faces) on 16 vCPUs, summing to 11 min.", "r²SCAN relaxation in a fixed cell, 4 runs (spin-polarised, cell with vacuum): from 77 s (24 atoms, 100 k-points, 5 steps) to 1.8 h (96 atoms, 20 k-points, 8 steps) on 16 vCPUs (AMD EPYC), summing to 3.2 h.", "r²SCAN relaxation in a fixed cell (36 atoms, 40 k-points, spin-polarised, cell with vacuum, 8 steps): 37 min on 32 vCPUs (AMD EPYC).", "r²SCAN single point, 8 runs (spin-polarised): from 48 s (12 atoms, 1,372 k-points) to 14 min (48 atoms, 70 k-points, cell with vacuum) on 16 vCPUs (AMD EPYC), summing to 34 min.", "r²SCAN single point, 2 runs (42 k-points, spin-polarised, cell with vacuum): 7.1 min (72 atoms) and 11 min (96 atoms) on 32 vCPUs (AMD EPYC).", "r²SCAN relaxation in a fixed cell, with its SCF unconverged (36 atoms, 40 k-points, spin-polarised, cell with vacuum, 1 step): 23 min on 16 vCPUs (AMD EPYC).", "Together these used 98 vCPU-hours.", "These runs were for 5 cuts of its faces together."]}}